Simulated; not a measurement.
{"film": "amorphous In–Ga–Mg oxide (In:Ga:Mg = 1:1:1)", "defect": "one H in an oxygen vacancy", "series": "Single H atoms in oxygen vacancies in amorphous In–Ga–Mg oxide (In:Ga:Mg = 1:1:1), from site to site", "method": "Plane-wave PAW DFT in our DFT code, at the one k-point (¼, ¼, ¼) and at the film's own fixed lattice. r²SCAN found the structures, with the middle of a smooth cutoff at 330 eV in the searches and then at 540 eV. HSE06, DD-PBE0 and HISS are single points at those structures, at 510 eV. DD-PBE0 has 1/ε∞ = 0.3 of exact exchange, by the film's calculated ε∞, and HISS is a double range-separated hybrid. An even number of electrons was relaxed without spin, and then tested for a lower magnetic state in r²SCAN, but in the hybrids only at saddles with a narrow gap. \"HSE06, relaxed\" is no single point, but has each structure converged again in HSE06. At each charge DFT relaxed starting structures about the site, and for a full shell that stayed there a learned potential proposed more. The lowest form at the site was taken, which needn't be the lowest in the cell. Where hops were searched, it then settled, step by step, into any lower minimum that it reaches with its electrons kept, either over less than 0.2 eV or, if that minimum is no hop away, by a way no higher than its lowest hop. Values are for the settled form unless they say otherwise. Only forms with the H on metal were searched, and a hydroxyl beside trapped electrons may lie lower, as one did by 1.1 eV in r²SCAN in a cell of amorphous SnO₂. Further electrons count as the defect's if a metal within 4.2 Å of the H has a good share of them, so their trap may be a new bond beside it. Some starts at −1 moved metals, an O or the H by 1 to 3 Å to make room for one, and how fast such a form arises is unknown. The learned potential followed up only the first round of those starts, and only where that gave a new or lower form. A formation energy has the Fermi level at the conduction edge, counts O from ½O₂ and H from ½H₂ at rest, and has Kumagai and Oba's correction for a charge's images. A level (q/q′) is the Fermi level at which those charges tie. Levels are counted from the same method's conduction edge in the perfect cell, with its atoms at rest, so a negative one is in the gap and a positive one in the band. That edge is at Γ, from a 2×2×2 mesh. Electrons that spread over more than a quarter of the atoms are the band's, and give no value. Atoms' shares and charges, lengths and harmonic wavenumbers are r²SCAN's. A free energy adds the ideal gas and three modes for each atom that comes or goes, and no other change in the film's vibrations or edges. To see whether the glass itself had relaxed, each full shell's form was undone, with any missing O put back in the best of up to 25 holes. A form one hop away wasn't, and may include such a gain. It's the end of one of the lowest few hops, and others may end lower. A metal counts as bonded to O and to H within 2.65 and 2.45 Å for In, 2.35 and 2.2 Å for Ga and 2.65 and 2.45 Å for Mg. A bond to O is broken or made if it passes that by 0.15 Å on both sides. Coordinates are in Å from the O, the vacant site, the H or the middle of two H.", "film's_making": "The film is modelled by 6 cubic and periodic cells of 154 atoms, with no surface and no hydrogen of their own. They're fully oxidised (In at +3, Ga at +3, Mg at +2), so no cation dopes them, and they have no carriers. A learned potential cooled each from a melt, at 30 K/ps from 1,900 to 700 K, at no pressure. Its cations began mixed at random, and cells so small can't show whether they would separate. r²SCAN relaxed the cells to zero pressure, though a cube keeps a shear stress, mostly of 1 to 2 GPa, and aged them: it put a vacancy (neutral, and +2) or a proton at each O, or a hydride beside each metal atom, relaxed, undid that and relaxed again, and kept forms that were over 0.04 eV lower with no O–O or metal–metal bond. A wider search can still find lower ones. A sputtered or ALD film isn't made so, and its structure may differ.", "known_errors": "A random sample of defects was repeated, across some tens of amorphous oxides of In or Sn with various other cations. At the same structures, 34 r²SCAN levels differed in VASP by 0.03 eV, and 70 formation energies by 0.05 (root mean squares; 2 and 4% of the gap). From each method's conduction edge, 136 levels lay on average 0.53 eV higher in r²SCAN than in the RPA with G₀W₀'s edge, and 0.38 higher in HSE06 (20 and 14% of G₀W₀'s gap). DD-PBE0's and HISS's differed from the RPA's by 2 and 4% of it (root mean squares), though their gaps are 19 and 23% wider. None of those was a one-electron level, or that of a hydroxyl's own search. The following tests are of the same methods in amorphous In–Ga–Zn oxides, and not in this film. At 34 sites r²SCAN's search was repeated with twice the effort and another seed. Of their 60 forms, 49 kept their energy within 0.05 eV. Seven came out lower, by up to 0.4 eV (about 30% of r²SCAN's gap), and four higher, by up to 0.75. Forms in five compositions were relaxed again in cells eight times as large, in r²SCAN at the lower cutoff and with no new search. Some bare vacancies then gave their electrons to the band, and fell by 0.4 to 1.5 eV (30% of r²SCAN's gap or more), so the small cell can hold forms that a film wouldn't. They were all three neutral ones whose filled level lay within 0.3 eV of the conduction edge, three of 13 from there to 0.7, and seven of nine at +1 within 0.6, but none of 13 deeper forms. With electrons kept at the defect, 39 levels moved by 0.05 eV (root mean square; 4% of that gap), and 81 formation energies by 0.06, but 20 others, in which more than five atoms move over 0.5 Å, by 0.18 (15%). Those tests were made before starts that rearrange the film were added at −1. With about twice the starts, that form's energy then stayed within 0.05 eV at 11 of 16 sites, fell at two, by up to 0.7 eV (about half of r²SCAN's gap), and rose at three, by up to 0.5. In cells eight times as large, 20 forms with two electrons trapped beside one H were relaxed again too. Five of the nine whose filled level lay over r²SCAN's conduction edge or within 0.3 eV of it gave them to the band, but none of 11 deeper ones. With their electrons kept, their levels moved by 0.05 eV (root mean square; 3% of r²SCAN's gap).", "lab_check": "Nothing that this method gives for defects in this film has been checked against measurements. Against six measured amorphous oxides with Sn or Mg, HSE06's gaps were on average 31% too narrow, and HISS's and DD-PBE0's 12 and 15% off (root mean squares). What follows is of the same method in oxides of In, Ga and Zn alone. We found no measured thermodynamic level or formation energy of this defect in an amorphous film, so those and their trends with composition are unchecked. In crystalline ZnO, r²SCAN makes H on an O site a shallow donor, as is observed. Five of hydrogen's harmonic wavenumbers in crystalline ZnO and In₂O₃ were 5.3% from measured ones in r²SCAN (root mean square, with the stretches' anharmonicity taken out), which just misses our bar of 5%. This defect's two were 8% low and 5% high. HSE06's gap of amorphous InGaZnO₄ is 21% under measured ones, and DD-PBE0's and HISS's are 8 to 9% over.", "cell": {"atoms": "In22 Ga22 Mg22 O88", "side_Å": 12.42, "film's_density_g/cm³": 5.2}, "site": "cell 6, site 144 (InGa2Mg), an O that was chosen at random, apart from its cell's others", "that_O_in_the_perfect_film": {"its_metals_(and_how_many_O_each_has)": "Ga at 1.87 Å (5 O), Ga at 1.88 Å (4 O), Mg at 1.99 Å (4 O), In at 2.58 Å (6 O)", "Bader_charge_e": -1.4, "electron's_potential_energy_over_the_mean_at_O_eV": -0.68, "atoms_within_3.5_Å_xyz": "O 0.00 0.00 0.00; Ga 0.38 -0.50 1.76; Ga 1.42 0.86 -0.88; Mg -1.61 1.15 -0.17; In -1.75 -1.85 -0.42; O -2.42 -0.33 0.86; O -0.43 -1.70 -2.31; O 2.02 2.08 0.38; O 0.09 1.27 2.66; O 2.24 -0.49 1.94; O 2.62 -0.34 -1.56; O 0.55 -2.49 1.73; O -0.93 2.95 -0.02; O 0.82 1.87 -2.33; O -2.28 1.28 -2.00; In 0.43 3.03 1.56; Mg 1.45 -1.23 -2.90; O -0.91 -1.01 3.20"}, "cell's_gap_eV": {"r²SCAN": 1.78, "HSE06": 2.81, "DD-PBE0": 3.99, "HISS": 3.75, "HSE06, relaxed": 2.9}, "calculated_static_permittivity_in_the_correction": 12.0, "charges": [{"charge": "+1", "starting_structures": "29", "hydrogen_is": "H on metal", "hydrogen": [{"nearest_O_Å": 2.545, "its_metals": "Ga at 1.57 Å (4 O), Mg at 1.90 Å (4 O)", "Bader_charge_e": -0.51}], "from_the_chosen_site_Å": 0.54, "film's_change": {"furthest_move": "Ga by 1.42 Å", "move_over_0.5_Å": "3 Ga, 2 In, 5 O and 4 Mg", "bonds_broken": "2 In–O, 3 Ga–O and 3 Mg–O", "bonds_made": "2 In–O, 4 Ga–O and 3 Mg–O"}, "atoms_within_3.5_Å_xyz": "H 0.00 0.00 0.00; Ga -0.01 -0.72 1.39; Mg -1.56 0.63 -0.87; O -0.89 -1.11 -2.11; O 1.73 1.89 0.13; O -2.51 -0.59 0.42; O 1.82 -0.78 1.80; O -0.22 0.96 2.52; O 0.10 -2.60 0.81; O -1.28 2.44 -0.14; Ga 1.74 1.39 -1.66; O 2.30 -0.33 -1.81; In 0.08 2.69 1.40; In -1.98 -2.34 -0.62; Mg 1.02 -1.42 -2.80; O 0.35 2.01 -2.67; O -1.22 -1.38 2.89", "H's_wavenumbers_cm⁻¹": [1938, 1035, 734], "formation_energy_eV": {"r²SCAN": 3.42, "HSE06": 3.33, "DD-PBE0": 3.8, "HISS": 3.74, "HSE06, relaxed": 3.36}, "of_which_the_images'_correction_in_r²SCAN_eV": 0.01, "to_add_for_a_free_energy_eV": {"note": "Those two gases can't be in equilibrium together. In H₂, water sets a far lower potential for O, which wasn't calculated."}}, {"charge": "0", "starting_structures": "8, of which 4 gave electrons to the conduction band", "hydrogen_is": "H on metal", "hydrogen": [{"nearest_O_Å": 2.48, "its_metals": "Ga at 1.62 Å (4 O), Ga at 2.12 Å (3 O), Mg at 2.18 Å (3 O)", "Bader_charge_e": -0.49}], "trapped_electrons": {"of_the_highest_filled_level": "Ga with 3 O has 24% (and gains 0.57 e), Ga with 4 O has 7% (and gains 0.24 e), Mg with 3 O has 7% (and gains 0.02 e)", "closest_of_those_metals": "Ga–Mg at 2.86 Å, against 3.13 in the perfect film"}, "from_the_chosen_site_Å": 0.34, "film's_change": {"furthest_move": "In by 0.36 Å"}, "trapped_electrons'_Kohn–Sham_level_eV": {"r²SCAN": 0.24, "HSE06": -0.23, "DD-PBE0": -1.24, "HISS": -0.73, "HSE06, relaxed": -0.38}, "formation_energy_eV": {"r²SCAN": 5.49, "HSE06": 5.36, "DD-PBE0": 5.43, "HISS": 5.71, "HSE06, relaxed": 5.36}}, {"charge": "−1", "starting_structures": "73, of which 31 gave electrons to the conduction band, 7 trapped their charge elsewhere in the film and 3 went to another place or bonding", "hydrogen_is": "H on metal", "hydrogen": [{"nearest_O_Å": 2.627, "its_metals": "Ga at 1.56 Å (3 O), Mg at 1.89 Å (3 O)", "Bader_charge_e": -0.56}], "trapped_electrons": {"of_the_highest_filled_level": "Ga with 3 O has 28% (and gains 0.85 e), In with 5 O has 12% (and gains 0.32 e)", "closest_of_those_metals": "Ga–In at 2.70 Å, against 3.33 in the perfect film"}, "from_the_chosen_site_Å": 0.87, "film's_change": {"furthest_move": "Ga by 0.55 Å", "move_over_0.5_Å": "1 Ga", "bonds_broken": "1 Ga–O"}, "atoms_within_3.5_Å_xyz": "H 0.00 0.00 0.00; Ga 1.36 0.66 -0.37; Mg -1.63 0.82 0.49; O 0.87 1.68 -1.82; Ga 0.29 -1.41 2.25; O -0.35 -2.16 -1.57; In -1.57 -2.24 0.47; O -2.27 0.93 -1.33; O 1.99 1.66 1.06; O 2.60 -0.59 -0.89; O -0.88 2.58 0.70; O -2.43 -0.56 1.54; Mg 1.52 -1.69 -2.11; Mg -0.97 2.30 -2.19; In -1.92 -1.04 -2.52", "H's_wavenumbers_cm⁻¹": [2015, 933, 553], "trapped_electrons'_Kohn–Sham_level_eV": {"r²SCAN": -0.29, "HSE06": -0.85, "DD-PBE0": -1.86, "HISS": -1.34, "HSE06, relaxed": -0.93}, "formation_energy_eV": {"r²SCAN": 5.63, "HSE06": 5.26, "DD-PBE0": 4.85, "HISS": 5.26, "HSE06, relaxed": 5.22}, "of_which_the_images'_correction_in_r²SCAN_eV": 0.13, "to_add_for_a_free_energy_eV": {"for its H, against 0.05 bar of H₂": {"100 °C": 0.33}, "note": "Those two gases can't be in equilibrium together. In H₂, water sets a far lower potential for O, which wasn't calculated."}}], "level_(+1/−1)_from_the_conduction_edge_eV": {"r²SCAN": 1.11, "HSE06": 0.96, "DD-PBE0": 0.52, "HISS": 0.76, "HSE06, relaxed": 0.93}, "stable_charge_at_the_conduction_edge,_before_any_hop": {"r²SCAN": "+1", "HSE06": "+1", "DD-PBE0": "+1", "HISS": "+1", "HSE06, relaxed": "+1"}, "those_methods_agree_on_it": true, "formation_energy_of_this_site's_vacancy_with_no_H,_before_any_settling_elsewhere,_by_charge_eV": {"+2": {"r²SCAN": 4.45, "HSE06": 4.49, "DD-PBE0": 5.49, "HISS": 5.41, "HSE06, relaxed": 4.54}, "0": {"r²SCAN": 4.38, "HSE06": 4.06, "DD-PBE0": 4.13, "HISS": 4.4, "HSE06, relaxed": 4.06}}, "energy_of_filling_it_from_H₂,_for_each_H,_with_electrons_at_the_conduction_edge_eV": {"from charge 0 to +1": {"r²SCAN": -0.96, "HSE06": -0.72, "DD-PBE0": -0.33, "HISS": -0.66, "HSE06, relaxed": -0.69}, "from charge +2 to +1": {"r²SCAN": -1.03, "HSE06": -1.16, "DD-PBE0": -1.69, "HISS": -1.67, "HSE06, relaxed": -1.18}}, "notes": ["At charge +1, the film doesn't go back once the defect is undone, but in r²SCAN stays 0.38 eV over where it began.", "At charge 0, in r²SCAN, HSE06 and relaxed HSE06, the highest filled level lies over the conduction edge or within 0.6 eV of it, so in a larger cell the band may take its electrons.", "At charge −1, in r²SCAN, the highest filled level lies over the conduction edge or within 0.3 eV of it, so in a larger cell the band may take its electrons.", "At charge −1, a start whose charge was trapped further off, and so doesn't count as this defect's, lay 0.8 eV lower in the search."], "note_on_the_runs": "A run of rough relaxations has up to four, with the time of all and the steps of the longest.", "run_times": ["rough r²SCAN relaxations of a search, in our DFT code, 51 runs (154 atoms): 64 to 2,238 s each on 4 vCPUs (AMD EPYC, Intel Xeon).", "relaxations with a learned potential, and not DFT, 2 runs (154 atoms): 7 s each on one shared H100.", "r²SCAN relaxation and single point, in our DFT code, 5 runs (154 atoms): 250 to 547 s each on 8 vCPUs (AMD EPYC, Intel Xeon).", "single points in HSE06, DD-PBE0, HISS, with the search for lower states, in our DFT code, 4 runs (154 atoms): 39 to 91 s each on one H100.", "HSE06 relaxation and single point, in our DFT code, 4 runs (154 atoms): 22 to 45 s each on one H100.", "r²SCAN force constants by finite differences, in our DFT code, 3 runs (154 atoms): 331 to 612 s each on 8 vCPUs (Intel Xeon).", "the molecule O₂ in each method, in our DFT code (2 atoms): 476 s on 8 vCPUs (Intel Xeon).", "the molecule H₂ in each method, in our DFT code (2 atoms): 104 s on 8 vCPUs (AMD EPYC).", "single points in r²SCAN, HSE06, DD-PBE0, HISS, with the search for lower states, in our DFT code (154 atoms): 106 s on one H100.", "single points in HSE06, with the search for lower states, in our DFT code (154 atoms): 34 s on one H100."]}